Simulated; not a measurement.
{"formula": "BiSe2", "space_group": "C2/m", "property": "Seebeck coefficient against doping and temperature", "of": {"carriers": "electrons"}, "method": {"name": "Boltzmann equation at a constant relaxation time, on r²SCAN's bands with spin–orbit coupling and without rVV10", "program": "The DFT code and BoltzTraP2 26.3.1", "known_error": "In our tests on 18 doped crystals with gaps under 1 eV in r²SCAN, it missed 76 measured coefficients by 24 μV/K in the median, and nine in ten by under 100."}, "notes": ["BoltzTraP2 interpolated the bands from 567 k-points that symmetry leaves distinct, and misses further points near the edges by about 1 meV.", "Each mass is that of one parabolic band with as many electrons and the same conductivity or Seebeck coefficient. Those are of the electrons alone, and count the undoped crystal's own among them.", "The values without an axis are for grains of all orientations side by side. In so low a symmetry the axes are the conductivity's principal ones, which are found anew at each doping and temperature.", "While one sign of carrier conducts, the coefficient depends on how the relaxation time changes with energy, and not on its length. The second set of values has scattering in proportion to the density of states, which in doped crystals missed measurements by more, nearly always falling short, and sometimes had the wrong sign.", "Doping only moves the Fermi level in the static crystal's bands, which is crude at 10²¹ per cm³. Phonon drag and polarons are left out, and whether the crystal can be so doped or so heated isn't calculated.", "The remaining notes are on the crystal's structure and ground state.", "Without spin–orbit coupling, the gap in r²SCAN+rVV10 of a compound of Pb, Bi or Po can be far wider than the real one, as it is in PbTe and Bi₂Te₃.", "With spin–orbit coupling a gap in r²SCAN+rVV10 is usually too narrow, so it needn't be nearer the real one than the gap without."], "caution": "Some of these results are doubtful; see the notes after them.", "values": {"net_doping_per_cm3": [1e+18, 1e+19, 1e+20, 1e+21], "seebeck_coefficient_microvolt_per_K": {"300 K": [-337, -174, -105, -33], "600 K": [-511, -326, -179, -62], "900 K": [-251, -394, -235, -87]}, "seebeck_coefficient_with_scattering_by_density_of_states_microvolt_per_K": {"300 K": [-257, -82, 6, -3], "600 K": [-374, -183, -35, -8], "900 K": [-350, -264, -94, -18]}, "seebeck_coefficient_by_axis_microvolt_per_K": {"best conducting": {"300 K": [-336, -173, -110, -47], "600 K": [-520, -337, -194, -77], "900 K": [-228, -408, -252, -98]}, "second": {"300 K": [-338, -180, -108, -22], "600 K": [-516, -330, -175, -53], "900 K": [-373, -400, -229, -84]}, "third": {"300 K": [-337, -167, -87, 22], "600 K": [-484, -297, -146, 2], "900 K": [-145, -346, -191, -27]}}, "conductivity_over_relaxation_time_1e18_per_ohm_m_s": {"300 K": [0.1, 0.95, 6.9, 31], "600 K": [0.071, 0.68, 5.5, 29], "900 K": [0.14, 0.5, 4.3, 26]}, "conductivity_over_relaxation_time_by_axis_1e18_per_ohm_m_s": {"best conducting": {"300 K": [0.14, 1.3, 9.5, 56], "600 K": [0.1, 0.97, 8.1, 53], "900 K": [0.23, 0.77, 6.7, 48]}, "second": {"300 K": [0.093, 0.86, 7.1, 29], "600 K": [0.066, 0.64, 5.4, 26], "900 K": [0.12, 0.47, 4.1, 24]}, "third": {"300 K": [0.073, 0.67, 4.0, 8.6], "600 K": [0.045, 0.43, 3.0, 8.3], "900 K": [0.085, 0.27, 2.1, 7.5]}}, "undoped_seebeck_coefficient_microvolt_per_K": {"600 K": -216, "900 K": -129}, "undoped_seebeck_coefficient_with_scattering_by_density_of_states_microvolt_per_K": {"600 K": -522, "900 K": -345}, "undoped_seebeck_coefficient_by_axis_microvolt_per_K": {"best conducting": {"600 K": -112, "900 K": -94}, "second": {"600 K": -378, "900 K": -288}, "third": {"600 K": -275, "900 K": -19}}, "undoped_conductivity_over_relaxation_time_1e18_per_ohm_m_s": {"600 K": 0.0061, "900 K": 0.13}, "undoped_conductivity_over_relaxation_time_by_axis_1e18_per_ohm_m_s": {"best conducting": {"600 K": 0.0097, "900 K": 0.2}, "second": {"600 K": 0.0049, "900 K": 0.098}, "third": {"600 K": 0.0038, "900 K": 0.077}}, "undoped_carriers_of_each_sign_per_cm3": {"600 K": 5.9e+16, "900 K": 1.7e+18}, "fermi_level_above_the_conduction_band_bottom_eV": {"300 K": [-0.03, 0.05, 0.16, 0.34], "600 K": [-0.15, -0.03, 0.12, 0.33], "900 K": [-0.25, -0.14, 0.05, 0.31]}, "conductivity_mass_in_electron_masses": {"300 K": [0.27, 0.3, 0.41, 0.9], "600 K": [0.4, 0.42, 0.51, 0.97], "900 K": [0.58, 0.58, 0.66, 1.1]}, "seebeck_mass_in_electron_masses": {"300 K": [0.29, 0.35, 0.82, 1.1], "600 K": [0.59, 0.63, 0.86, 1.1], "900 K": [0.82, 0.84, 0.93, 1.0]}, "highest_power_factor_over_relaxation_time_1e10_W_per_m_K2_s": {"300 K": 7.7, "600 K": 19, "900 K": 28}, "doping_at_that_power_factor_per_cm3": {"300 K": 1e+20, "600 K": 2e+20, "900 K": 3e+20}, "seebeck_coefficient_at_that_power_factor_microvolt_per_K": {"300 K": -92, "600 K": -137, "900 K": -160}, "with_a_coefficient_of_at_least_100_microvolt_per_K": {"highest_power_factor_over_relaxation_time_1e10_W_per_m_K2_s": {"300 K": 7.6}, "doping_at_that_power_factor_per_cm3": {"300 K": 1e+20}, "seebeck_coefficient_at_that_power_factor_microvolt_per_K": {"300 K": -101}}, "gap_of_these_bands_eV": 0.69}, "structure": {"cell": {"a": 15.472, "b": 4.196, "c": 5.863, "beta": 107.83}, "sites": [["Bi", "4i", 0.1324, 0, 0.4329], ["Se", "4i", 0.292, 0, 0.7922], ["Se", "4i", 0.4396, 0, 0.3109]], "relaxed_in": "r²SCAN+rVV10", "starting_structure": "a calculated one from the Alexandria database"}, "ground_state": {"method": "r²SCAN+rVV10", "program": "dft", "energy_above_hull_meV_per_atom": 62, "magnetic_order": "none"}, "notes_on_the_results": {"notes": ["The undoped crystal's own electrons and holes change the coefficient by 10 μV/K or more up to 10¹⁹ per cm³ at 900 K, and the second set's often at heavier doping and lower temperature too. Those values hang on the gap, and on giving electrons and holes the same relaxation time. r²SCAN usually makes a gap too narrow. HSE06 gives these bands a gap of 0.99 eV.", "The bands have a gap of 0.69 eV, against a gap of 1.07 eV without spin–orbit coupling.", "Within 0.3 eV of their bottom, the conduction bands have minima at the zone-boundary point k = (0, 0, 0.5) (one valley), at Γ (one valley, 0.12 eV higher) and at a point near k = (1.08, 0, −0.28) (2 valleys, 0.13 eV higher). Here k is in the reciprocal axes of the conventional cell. Valleys with a barrier of under 15 meV between them count as one.", "The undoped values hang on the gap, and the coefficient above all on the assumption that electrons and holes have the same relaxation time. At 600 K they hold only for a perfect crystal, since a real one's defects can outnumber so few carriers. At 300 K the gap is too wide for the sums to give them.", "The highest power factor is sought among the dopings of 10¹⁷ to 10²¹ per cm³ that give the coefficient the carriers' own sign, and leave the Fermi level within 0.5 eV of the gap. At 300 K its coefficient is under 100 μV/K in size, so the carriers' own conduction of heat would leave a poor thermoelectric.", "The remaining notes are on the crystal's structure and ground state.", "The crystal's relaxation began in space group P-1 with 6 atoms in the primitive cell, and ended within 0.03 Å of the higher symmetry of space group C2/m.", "Another structure of this formula, one from the Materials Project in space group C2/m too but with its atoms arranged differently, lies 47 meV per atom below the crystal."]}, "run_times": {"this_property": ["r²SCAN single point, 2 runs (6 atoms): 9 s (60 k-points) and 21 s (240 k-points) on 4 vCPUs (AMD EPYC).", "r²SCAN single point with band energies (6 atoms, 60 k-points, bands at 199 k-points): 7 s on 16 vCPUs (AMD EPYC).", "r²SCAN single point with band energies (6 atoms, 60 k-points, bands at 29 k-points): 12 s on 4 vCPUs (AMD EPYC).", "r²SCAN+SOC single point with band energies, 3 runs (6 atoms, 60 k-points): from 32 s (bands at 122 k-points) to 59 s (bands at 297 k-points) on 16 vCPUs (Intel Xeon), summing to 2.1 min.", "BoltzTraP2, band interpolation and Boltzmann transport (6 atoms, 6 bands, 567 irreducible k-points): 8 s on 4 vCPUs (Intel Xeon).", "BoltzTraP2, band interpolation and search for valleys (6 atoms, 6 bands, 567 irreducible k-points): 6 s on 4 vCPUs (Intel Xeon).", "Together these used 39 vCPU-minutes."]}}